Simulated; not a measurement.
{"material": "amorphous Hf₈₅Mg₁₀Al₅ oxide", "family": "amorphous high-κ oxides", "design": {"base": "Hf", "second": "Al", "second_percent": 5, "third": "Mg", "third_percent": 10, "fourth": null, "fourth_percent": 0, "nitrogen": 0}, "nominal_atomic_percent": {"Al": 1.74, "Hf": 29.57, "Mg": 3.48, "O": 65.22}, "method": "One cell of this glass, which learned potentials quenched from the melt and DFT then relaxed. One cell's values scatter about the glass's. Springs kept the hot anions from pairing. So fast a quench leaves more disorder than a real glass has, and the composition may really crystallise or unmix. VASP then calculated the cells in r²SCAN+rVV10 at one k-point, without spin. A cell counts as relaxed if no force is over 0.15 eV/Å. A learned potential proposes how the ions follow a strain or a field, and directions in which it slides are pinned. That can leave one cell's modulus a fifth too high. The moduli are Voigt's averages, an upper bound. Neighbours are counted within 1.32 times the cation's usual distance to its three nearest anions, and their means are over the cations. The mean bond length averages each kind of bond's median. The formation energy is from the elements' crystals and molecules, whose runs had their own cutoff and k-meshes, with no correction. The electrons' responses are plain r²SCAN's. The spectrum is of independent electrons on a finer mesh, with the empty bands raised by HSE06's shift. Tauc's line is fitted where α is 30,000 to 200,000 per cm, and no gap is given where it ends well below the cells' lowest transitions. The index is at 633 nm, from ε∞ in a finite field, with that spectrum's dispersion.", "check_against_measurements": {"summary": "Against measurements on dense films and bulk glasses of oxides and oxynitrides, this method's mean error, and its root-mean-square error in a change, were: density 1% low and 5% (45 cases); Young's modulus 18% low and 21% (29 cases); index 1% high and 3% (34 cases); dielectric constant κ 3% low and 37% (76 cases); Tauc gap 13% low and 23% (31 cases, and 1 with no value). Over amorphous materials of all sorts, they were 1% high and 2% for 50 bond lengths, and 1% high and 13% for 53 coordination numbers. No formation energy or thermal conductivity was compared.", "properties": {"density": {"bar": "met", "least_change_taken_as_resolved": "12%"}, "Young's modulus": {"bar": "missed, with an error in a change of 21% (23% among films), against a bar of 11% and 64% for predicting no change", "least_change_taken_as_resolved": "26%"}, "refractive index": {"bar": "missed, with an error in a change of 4.1% among films, against a bar of 3.5% and 19% for predicting no change", "least_change_taken_as_resolved": "7%"}, "dielectric constant κ": {"bar": "missed, with an error in a change of 37% (45% among films), against a bar of 15% and 90% for predicting no change", "least_change_taken_as_resolved": "57%"}, "Tauc gap": {"bar": "missed, with an error in a change of 23%, against a bar of 9% and 39% for predicting no change", "least_change_taken_as_resolved": "26%"}, "mean bond length": {"bar": "missed, with an error in a change of 2.7% among films, against a bar of 2% and 22% for predicting no change", "least_change_taken_as_resolved": "4%"}, "mean coordination number": {"bar": "missed, with an error in a change of 13% (15% among films), against a bar of 10% and 69% for predicting no change", "least_change_taken_as_resolved": "17%"}}}, "atoms_in_the_cell": {"Al": 2, "Hf": 29, "Mg": 4, "O": 65}, "density_g_per_cm3": 8.897, "youngs_modulus_gpa": 163.963, "mean_coordination": 6.257, "mean_bond_length_angstrom": 2.094, "formation_energy_ev_per_atom": -3.652, "bulk_modulus_gpa": 129.448, "shear_modulus_gpa": 63.606, "failures": [], "structure_from_the_learned_potential": {"cubic_cell_side_angstrom": 10.624, "positions_angstrom": {"Al": [[8.955, 10.046, 0.292], [2.311, 4.27, 4.405]], "Hf": [[9.3, 7.902, 7.629], [6.881, 9.381, 5.759], [7.125, 10.548, 8.637], [9.953, 10.156, 5.399], [0.656, 7.176, 4.528], [10.509, 4.357, 6.49], [8.517, 4.586, 2.064], [3.407, 9.962, 1.928], [2.507, 6.387, 1.318], [8.558, 2.881, 9.631], [1.395, 1.488, 9.709], [5.393, 7.206, 7.855], [5.819, 4.859, 10.286], [7.797, 6.308, 4.898], [0.408, 5.054, 9.722], [3.166, 3.283, 1.773], [7.038, 3.334, 6.944], [4.979, 1.568, 3.946], [8.296, 7.081, 10.542], [1.91, 8.991, 7.394], [3.871, 8.984, 4.854], [8.22, 2.282, 4.1], [1.026, 8.869, 10.597], [5.744, 7.252, 2.114], [3.298, 4.174, 7.466], [0.162, 1.068, 2.125], [1.943, 1.339, 5.218], [5.829, 1.499, 0.706], [4.347, 1.146, 7.567]], "Mg": [[9.166, 8.203, 2.635], [4.15, 9.244, 9.734], [7.297, 10.14, 2.916], [5.391, 4.612, 4.549]], "O": [[0.122, 8.384, 6.312], [8.555, 9.823, 7.001], [8.004, 1.779, 8.074], [7.32, 3.324, 0.635], [7.754, 0.775, 10.474], [8.311, 9.012, 9.481], [7.411, 7.549, 6.819], [5.639, 10.111, 4.206], [6.073, 0.314, 6.859], [0.123, 0.995, 4.14], [3.441, 7.937, 8.191], [1.49, 3.115, 6.07], [0.84, 0.237, 6.563], [7.332, 8.422, 1.604], [3.61, 4.738, 5.578], [9.477, 5.292, 0.448], [0.861, 5.186, 4.786], [7.058, 5.831, 1.173], [2.736, 2.323, 8.398], [1.358, 7.229, 2.698], [2.401, 10.308, 9.285], [4.143, 1.316, 1.994], [3.855, 1.883, 5.62], [9.134, 6.268, 3.22], [2.1, 2.667, 3.537], [2.337, 7.887, 5.478], [8.169, 0.297, 4.695], [5.75, 9.019, 8.627], [5.226, 8.12, 5.979], [2.05, 4.544, 0.4], [9.78, 8.39, 0.751], [6.611, 5.124, 6.147], [6.44, 2.449, 5.138], [7.572, 4.279, 3.786], [4.551, 6.163, 0.891], [0.382, 8.738, 8.697], [7.805, 8.33, 4.292], [4.742, 3.394, 3.19], [1.162, 6.817, 10.454], [3.041, 0.011, 3.903], [7.068, 4.098, 8.874], [4.104, 8.287, 2.919], [5.987, 6.352, 3.786], [10.508, 0.227, 10.412], [3.323, 10.237, 6.53], [2.974, 8.433, 0.543], [10.579, 2.897, 10.042], [9.504, 6.55, 9.017], [9.582, 4.109, 8.241], [10.378, 8.914, 3.938], [1.44, 5.022, 7.916], [4.504, 5.376, 8.583], [2.825, 5.019, 2.835], [4.697, 3.234, 0.311], [6.597, 6.696, 9.481], [9.546, 6.206, 6.072], [1.388, 10.08, 1.732], [5.098, 3.021, 7.459], [6.728, 1.409, 2.633], [9.489, 2.797, 2.478], [5.095, 10.064, 0.77], [8.998, 3.14, 5.771], [9.11, 10.567, 2.023], [5.397, 0.97, 9.322], [1.82, 1.866, 0.945]]}}, "structure_relaxed_by_dft": {"cubic_cell_side_angstrom": 10.592, "positions_angstrom": {"Al": [[8.921, 10.008, 0.312], [2.292, 4.231, 4.393]], "Hf": [[9.267, 7.885, 7.618], [6.833, 9.364, 5.761], [7.122, 10.532, 8.62], [9.904, 10.127, 5.386], [0.622, 7.143, 4.512], [10.482, 4.348, 6.466], [8.498, 4.597, 2.083], [3.393, 9.933, 1.914], [2.5, 6.364, 1.32], [8.533, 2.903, 9.632], [1.377, 1.461, 9.652], [5.389, 7.154, 7.811], [5.79, 4.849, 10.26], [7.764, 6.307, 4.896], [0.418, 5.031, 9.684], [3.158, 3.264, 1.751], [7.023, 3.331, 6.931], [4.974, 1.574, 3.943], [8.279, 7.052, 10.516], [1.904, 8.944, 7.364], [3.834, 8.933, 4.83], [8.203, 2.269, 4.087], [1.023, 8.831, 10.57], [5.727, 7.267, 2.081], [3.289, 4.145, 7.42], [0.177, 1.079, 2.118], [1.939, 1.313, 5.202], [5.825, 1.514, 0.713], [4.338, 1.13, 7.555]], "Mg": [[9.155, 8.212, 2.634], [4.158, 9.189, 9.698], [7.278, 10.111, 2.931], [5.377, 4.621, 4.52]], "O": [[0.103, 8.357, 6.285], [8.514, 9.799, 7.002], [7.985, 1.796, 8.074], [7.259, 3.315, 0.652], [7.74, 0.774, 10.466], [8.281, 8.983, 9.463], [7.387, 7.521, 6.785], [5.602, 10.084, 4.197], [6.068, 0.351, 6.839], [0.092, 1.017, 4.142], [3.435, 7.896, 8.167], [1.51, 3.121, 6.022], [0.831, 0.231, 6.556], [7.332, 8.42, 1.601], [3.602, 4.733, 5.544], [9.427, 5.222, 0.419], [0.839, 5.152, 4.744], [7.043, 5.826, 1.182], [2.712, 2.308, 8.345], [1.349, 7.21, 2.69], [2.405, 10.258, 9.248], [4.148, 1.303, 1.985], [3.844, 1.882, 5.608], [9.132, 6.276, 3.217], [2.089, 2.625, 3.505], [2.316, 7.836, 5.472], [8.121, 0.306, 4.703], [5.744, 9.005, 8.538], [5.198, 8.082, 5.949], [2.046, 4.519, 0.391], [9.755, 8.359, 0.754], [6.564, 5.133, 6.145], [6.425, 2.453, 5.126], [7.549, 4.286, 3.799], [4.54, 6.146, 0.881], [0.379, 8.706, 8.668], [7.815, 8.339, 4.296], [4.741, 3.391, 3.167], [1.141, 6.788, 10.439], [3.002, 10.59, 3.884], [7.059, 4.115, 8.852], [4.073, 8.243, 2.906], [5.984, 6.371, 3.759], [10.471, 0.208, 10.374], [3.31, 10.202, 6.495], [2.971, 8.394, 0.537], [10.554, 2.872, 10.019], [9.482, 6.526, 8.991], [9.561, 4.098, 8.225], [10.38, 8.914, 3.918], [1.434, 5.016, 7.875], [4.496, 5.347, 8.552], [2.806, 4.987, 2.826], [4.671, 3.221, 0.292], [6.572, 6.699, 9.46], [9.517, 6.181, 6.052], [1.375, 10.043, 1.721], [5.087, 3.006, 7.446], [6.726, 1.41, 2.64], [9.456, 2.797, 2.459], [5.101, 9.986, 0.777], [8.969, 3.131, 5.766], [9.092, 10.535, 2.038], [5.384, 0.969, 9.316], [1.838, 1.833, 0.917]]}}, "run_times": ["melt and quench on the learned potential PET-MAD-S 1.6 (with VASP's single points, to correct its pressure), 6 runs (98 to 101 atoms): 2,801 to 7,864 s each on 4 vCPUs (AMD EPYC, Intel Xeon).", "r²SCAN+rVV10 relaxation in VASP, 6 runs (98 to 101 atoms): 353 to 877 s each on 16 vCPUs (AMD EPYC, Intel Xeon).", "r²SCAN response to a field in VASP, 4 runs (98 to 101 atoms): 1,023 to 2,465 s each on 16 vCPUs (AMD EPYC, Intel Xeon).", "r²SCAN+rVV10 force constants in VASP, 4 runs (98 to 101 atoms): 613 to 880 s each on 16 vCPUs (AMD EPYC, Intel Xeon).", "r²SCAN+rVV10 elastic constants in VASP, 6 runs (98 to 101 atoms): 1,000 to 1,740 s each on 16 vCPUs (AMD EPYC, Intel Xeon).", "HSE06 levels in VASP, 4 runs (98 to 101 atoms): 261 to 332 s each on 16 vCPUs (AMD EPYC, Intel Xeon).", "r²SCAN optical spectrum in VASP, 4 runs (98 to 101 atoms): 524 to 811 s each on 16 vCPUs (AMD EPYC, Intel Xeon)."]}